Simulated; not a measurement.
{"formula": "CePuMg2Hg4", "space_group": "R-3m", "property": "Bader charges", "method": {"name": "r²SCAN, with Bader's analysis of the density", "program": "our DFT code", "known_error": "In our tests on over 100 crystals, our DFT code's and VASP's mean charges of an element differed by 0.01 e in the median, and by about 0.3 e at most, in perchlorates, where our DFT code's match a calculation with all the electrons."}, "notes": ["Sites are numbered by element in the order of the structure's list, and are given only where an element's atoms differ by 0.05 e or more.", "A Bader charge is not an oxidation state: in a salt it's usually smaller, and in an alloy it also counts how the atoms share the space.", "Our own script averages the atoms' charges, and gives any maximum of the density on a bond between two like atoms of a non-metal or metalloid to those atoms.", "Electrons between the atoms, as in an electride, count as an atom's unless the density has a maximum there.", "The values leave out spin–orbit coupling.", "The remaining notes are on the crystal's structure and ground state.", "r²SCAN leaves the 4f electron of trivalent Ce at the Fermi level, which can make an insulator a metal. A partly filled 4f shell has several states in r²SCAN, and a calculation can end in one that is up to 0.1 eV per atom above the lowest.", "A partly filled 5f shell has several states in r²SCAN, and a calculation can end in one that is up to 0.1 eV per atom above the lowest, with another gap and another ranking of the magnetic orders. In our tests, r²SCAN's volumes for metals with moments on plutonium ran from 6% too small to 10% too large.", "The ground state's moments on plutonium are the spins alone, without the orbital moments that spin–orbit coupling brings. The real moments on plutonium, and their order, may be quite different, and in many such metals they vanish.", "DFT can miss strong correlation in the 5f bands of plutonium, so the real states at the Fermi level may be quite different.", "r²SCAN can give a metal moments that are too large, or that the real one lacks, and can choose the wrong order."], "values": {"mean_charges_e": {"Ce": 1.43, "Pu": 1.27, "Mg": 1.44, "Hg": -1.4}, "charges_of_unlike_sites_e": {"Hg1": -1.37, "Hg2": -1.42}, "mean_basin_volumes_Å3": {"Ce": 21.8, "Pu": 22.4, "Mg": 8.2, "Hg": 33.2}}, "structure": {"cell": {"a": 5.147, "c": 25.285}, "sites": [["Ce", "3a", 0, 0, 0], ["Pu", "3b", 0, 0, 0.5], ["Mg", "6c", 0, 0, 0.2487], ["Hg", "6c", 0, 0, 0.126], ["Hg", "6c", 0, 0, 0.3769]], "relaxed_in": "r²SCAN", "starting_structure": "a calculated one from the Alexandria database"}, "ground_state": {"method": "r²SCAN", "program": "our DFT code", "energy_above_hull_meV_per_atom": 0, "magnetic_order": "antiferromagnetic"}, "run_times": {"this_property": ["Our DFT code, r²SCAN single point with Bader charges (16 atoms, 240 k-points, spin-polarised): 4.6 min on 16 vCPUs (Intel Xeon)."]}}